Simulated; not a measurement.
{"formula": "BaSrGdSbO6", "space_group": "P-1", "property": "refractive index and optical absorption", "method": {"name": "r²SCAN by independent particles, moved to HSE06's gap, without excitons, local fields, phonons or spin–orbit coupling", "program": "dft", "known_error": "We have no test on magnets, and in our tests on 54 other crystals with direct gaps over 1.2 eV, it missed the refractive index measured below the gap by 3% on average."}, "notes": ["In a magnet one shift for all transitions is crude, and those within an ion's own shell, which colour many such crystals, are missing. If p, d or f levels of Sb form a band edge, spin–orbit coupling mixes them, which can brighten a weak or forbidden transition, though not one that parity forbids. r²SCAN misplaces the f levels of Gd, so the transitions from or to them are unreliable.", "The remaining notes are on the crystal's structure and ground state.", "The gap in r²SCAN is typically 20 to 30% too narrow, by our tests.", "r²SCAN can choose the wrong magnetic order, or give one to a crystal that really has none."], "caution": "The crystal's structure or ground state is in some doubt; see the notes after the results.", "structure": {"cell": {"a": 5.947, "b": 5.952, "c": 8.394, "alpha": 89.78, "beta": 89.76, "gamma": 89.76}, "sites": [["Ba", "2i", 0.0111, 0.5044, 0.7505], ["Sr", "2i", 0.481, 0.0017, 0.2512], ["Gd", "1a", 0, 0, 0], ["Gd", "1h", 0.5, 0.5, 0.5], ["Sb", "1b", 0, 0, 0.5], ["Sb", "1e", 0.5, 0.5, 0], ["O", "2i", 0.0366, 0.9523, 0.2665], ["O", "2i", 0.212, 0.2566, 0.4836], ["O", "2i", 0.2469, 0.2846, 0.0209], ["O", "2i", 0.2629, 0.7966, 0.54], ["O", "2i", 0.2895, 0.7559, 0.9581], ["O", "2i", 0.4844, 0.5657, 0.2332]], "relaxed_in": "r²SCAN", "starting_structure": "a calculated one from the Alexandria database"}, "values": {"refractive_index_at_long_wavelengths": 1.93, "electronic_permittivity": 3.71, "refractive_index_at_589_nm": 1.96, "refractive_index_at_589_nm_by_polarisation": {"at 32° from a": 1.95, "nearly perpendicular to the ab plane": 1.95, "at 33° from b": 1.97}, "birefringence_at_long_wavelengths": 0.016, "birefringence_at_589_nm": 0.017, "abbe_number": 44, "onset_of_direct_absorption_at_1_per_μm_eV": 5.88, "onset_above_band_gap_eV": 0.25, "onset_of_direct_absorption_at_10_per_μm_eV": 6.18, "direct_absorption_at_589_nm_per_μm": 0, "efficiency_of_an_ideal_solar_cell_0.5_μm_thick_by_direct_absorption_percent": 0.0}, "ground_state": {"method": "r²SCAN", "program": "dft", "energy_above_hull_meV_per_atom": 14, "magnetic_order": "ferrimagnetic", "kind_of_order_is_decided_in_this_method": false}, "notes_on_the_results": {"notes": ["Every transition is moved up by 0.96 eV, which makes the least direct gap 5.68 eV, as in HSE06. The band gap in HSE06 is 5.63 eV, and without a phonon or the flip of a spin nothing is absorbed between the two.", "The transition across r²SCAN's least direct gap, at Γ, is forbidden or nearly so: its Kane energy 2|p|²/m is under 0.01 eV. The first transition at that point whose mean Kane energy is 1 eV or more lies 0.19 eV higher.", "The polarisations' onsets lie close together: their spread, from where one reaches 1 per μm to where all do, is 0.08 eV.", "Up to 13 eV, the mean ε₂, smoothed by 0.1 eV, has peaks of 5.0 at 8.1 eV and 5.1 at 9.7 eV.", "The onsets share the error of HSE06's gap. In our tests on crystals other than halides to which it gave 4 to 6 eV, HSE06 missed 14 measured band gaps by 0.4 eV on average, nearly always too narrow, and 28 edges of absorption by as much, either way.", "The remaining notes are on the crystal's structure and ground state.", "The magnetic order is undecided, since the lowest states are too close to rank with confidence. Its opposed Gd moments are equal, as in an antiferromagnet, and it counts as ferrimagnetic only because no symmetry relates their sites.", "The gap depends on the order: in r²SCAN and on the same k-points, another state, with a net moment of 7.0 μB per formula unit, has a gap that is 0.13 eV narrower."]}, "run_times": {"this_property": ["HSE06 single point with band energies (20 atoms, 24 k-points, bands at 5 k-points, spin-polarised): 68 s on 16 vCPUs (Intel Xeon).", "r²SCAN single point with independent-particle optics (20 atoms, 180 k-points, 196 bands, k·p interpolation between the k-points, spin-polarised): 4.3 min on 16 vCPUs (Intel Xeon).", "r²SCAN single point with independent-particle optics (20 atoms, 180 k-points, 1 k-point for the optics, 84 empty bands, spin-polarised): 3.0 min on 16 vCPUs (Intel Xeon).", "Together these used 2.3 vCPU-hours."]}}